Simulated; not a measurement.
{"formula": "Nb7P4", "space_group": "C2/m", "property": "surface energy and work function", "of": {"face": "(0 1 0)", "termination": "Nb7P4, with Nb7P4 at 1.73 Å beneath it as cut"}, "method": {"name": "r²SCAN on a slab", "program": "dft", "known_error": "In our r²SCAN tests, work functions were 0.2 eV too low on average and up to 0.7 (37 faces of 16 crystals), and five elements' mean surface energies within 21% of measurement; compounds' are untested."}, "notes": ["The surface stress is rough: in our test on one face of a metal, it went from 0.8 to 1.9 N/m with the mesh and the thickness.", "The cut breaks 33.8 Nb–Nb (2.86 to 3.45 Å) and 21.9 Nb–P (2.47 to 2.63 Å) bonds per nm², for the two new faces together.", "The slab is bare and stoichiometric. A learned potential (PET-OMat) chose its cut and starting positions, from which r²SCAN relaxed it. A reconstruction may have been missed, and no other thickness was tried."], "structure": {"cell": {"a": 14.994, "b": 3.451, "c": 13.877, "beta": 104.83}, "sites": [["Nb", "2a", 0, 0, 0], ["Nb", "2d", 0, 0.5, 0.5], ["Nb", "4i", 0.0035, 0, 0.6652], ["Nb", "4i", 0.175, 0, 0.5408], ["Nb", "4i", 0.1951, 0, 0.3119], ["Nb", "4i", 0.2096, 0, 0.8], ["Nb", "4i", 0.3375, 0, 0.0276], ["Nb", "4i", 0.4314, 0, 0.8276], ["P", "4i", 0.0641, 0, 0.8494], ["P", "4i", 0.1741, 0, 0.1123], ["P", "4i", 0.3694, 0, 0.3358], ["P", "4i", 0.3737, 0, 0.602]], "relaxed_in": "r²SCAN", "starting_structure": "a measured one from the Crystallography Open Database", "slab": {"atoms": 132, "thickness_A": 10.4, "surface_cell": {"a": 13.88, "b": 14.99, "gamma": 75.2}}}, "values": {"surface_energy_J_per_m2": 2.37, "work_function_eV": 3.92, "tensile_surface_stress_averaged_over_directions_N_per_m": 1.8, "outer_atoms_move_out_from_slab_middle_A": {"Nb": {"least": -0.21, "greatest": -0.04}, "P": 0.08}}, "ground_state": {"method": "r²SCAN", "program": "dft", "energy_above_hull_meV_per_atom": 0, "magnetic_order": "none"}, "run_times": {"this_property": ["The learned potential PET-OMat, first guess at the structure, which DFT may not use (22 atoms): 10 s on 4 vCPUs (AMD EPYC).", "The learned potential PET-OMat, screening and relaxations of candidate slabs, 4 runs: from 11 s (at most 112 atoms) to 2.9 min (at most 112 atoms, 13 faces) on 16 vCPUs, summing to 5.1 min.", "r²SCAN relaxation in a fixed cell (110 atoms, 12 k-points, cell with vacuum, 7 steps): 3.0 min on 16 vCPUs (AMD EPYC).", "r²SCAN single point, 2 runs: 83 s (22 atoms, 624 k-points) and 2.7 min (110 atoms, 24 k-points, cell with vacuum) on 16 vCPUs (AMD EPYC).", "r²SCAN single point (22 atoms, 640 k-points): 5.0 min on 4 vCPUs (Intel Xeon Platinum 8488C).", "r²SCAN relaxation in a fixed cell, 3 runs (cell with vacuum): from 50 s (22 atoms, 55 k-points, 7 steps) to 2.5 min (132 atoms, 9 k-points, 6 steps) on 16 vCPUs (AMD EPYC), summing to 4.7 min.", "r²SCAN single point, 5 runs: from 45 s (22 atoms, 128 k-points, cell with vacuum) to 8.5 min (132 atoms, 16 k-points, cell with vacuum) on 16 vCPUs, summing to 13 min.", "Together these used 8.4 vCPU-hours.", "These runs were for 4 cuts of its faces together."]}}